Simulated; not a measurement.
{"formula": "VPd3Au2", "space_group": "C2/m", "property": "Mössbauer parameters", "of": {"nucleus": "197Au"}, "method": {"name": "r²SCAN", "program": "dft", "known_error": "Those of linear gold(I) were 11 to 38% too small, and those of square-planar gold(III) up to 1.9 mm/s off, most of all where the measured one is near zero. These runs use the DFT code's usual PAW data, as the ground state did."}, "notes": ["The hyperfine field rests on the calculated magnetic order, leaves out its orbital and dipolar parts, which can be as large, and isn't given as a value. It has hardly been tested at this nucleus, and may be several times off.", "Spin–orbit coupling is left out, which can move the gradients at and beside Au. In our tests it moved some heavy elements' by next to nothing, and Bi's in Bi₂Se₃ by over half.", "The gradients are those of the magnetic state, whose order, uneven filling of the orbitals or slight distortion can give a site a gradient or an asymmetry that the structure's symmetry forbids.", "The line was fitted to shifts from −1.47 to +2.45 mm/s, so one outside that range may be further off.", "The remaining notes are on the crystal's structure and ground state.", "r²SCAN can give a metal moments that are too large, or that the real one lacks, and can choose the wrong order."], "caution": "Some of these results are doubtful; see the notes after them.", "values": {"sites": {"Au1": {"isomer_shift_mm_per_s": null, "quadrupole_splitting_mm_per_s": -1.56, "Vzz_1e21_V_per_m2": -14.7, "asymmetry": 0.14, "Vzz_axis": "at 37° to its shortest bond (to Pd)", "contact_hyperfine_field_T": null}, "Au2": {"isomer_shift_mm_per_s": null, "quadrupole_splitting_mm_per_s": 0.63, "Vzz_1e21_V_per_m2": 5.76, "asymmetry": 0.47, "Vzz_axis": "at 90° to its shortest bond (to Au)", "contact_hyperfine_field_T": null}, "Au3": {"isomer_shift_mm_per_s": null, "quadrupole_splitting_mm_per_s": 0.65, "Vzz_1e21_V_per_m2": 6.04, "asymmetry": 0.2, "Vzz_axis": "along c", "contact_hyperfine_field_T": null}}}, "structure": {"cell": {"a": 4.926, "b": 8.484, "c": 9.141, "beta": 99.79}, "sites": [["V", "4g", 0, 0.3355, 0], ["Pd", "4i", 0.2607, 0, 0.761], ["Pd", "8j", 0.2473, 0.3292, 0.7645], ["Au", "2a", 0, 0, 0], ["Au", "2d", 0, 0.5, 0.5], ["Au", "4h", 0, 0.1667, 0.5]], "relaxed_in": "r²SCAN", "starting_structure": "a calculated one from the Alexandria database"}, "ground_state": {"method": "r²SCAN", "program": "dft", "energy_above_hull_meV_per_atom": 49, "magnetic_order": "antiferromagnetic"}, "notes_on_the_results": {"notes": ["The parameters are for atoms at rest. Velocities are for the γ ray of 77.3 keV. The splitting has the sign of eQVzz, for the ground level's tabulated quadrupole moment Q of +547 mb (Stone, IAEA, INDC(NDS)-0833, 2021). A site's number counts its element's sites in the structure's order.", "At Au1 the isomer shift comes out as +3.38 mm/s.", "At Au1 the calculation gives a contact hyperfine field of zero.", "At Au2 the isomer shift comes out as +0.43 mm/s.", "At Au2, a coarser mesh of k-points changes the quadrupole splitting by 0.04 mm/s.", "At Au2 the calculation gives a contact hyperfine field of zero.", "At Au3 the isomer shift comes out as +0.39 mm/s.", "At Au3 the calculation gives a contact hyperfine field of zero.", "By Löwdin's projections in the DFT code, Au1's d orbitals hold 9.61 electrons, and dxy + dx²−y² − (dxz + dyz)/2 − dz² is −0.02, with z along the axis of Vzz; Au2's d orbitals hold 9.74 electrons, and dxy + dx²−y² − (dxz + dyz)/2 − dz² is −0.02, with z along the axis of Vzz; Au3's d orbitals hold 9.75 electrons, and dxy + dx²−y² − (dxz + dyz)/2 − dz² is −0.01, with z along the axis of Vzz. These counts move charge from anions to cations, so they compare only between sites with like neighbours, and to about 0.03 electron. A positive imbalance makes Vzz more positive, but uneven p orbitals, which aren't counted, often outweigh it.", "The isomer shift is against a source in Pt, from the density at the nucleus by a straight line that is fitted to the measured shifts of 12 sites. It misses those by nearly a fifth of their range, so the shift isn't given as a value.", "The remaining notes are on the crystal's structure and ground state.", "The crystal lies 49 meV per atom above another structure of this formula, one from Alexandria in space group Cmmm."]}, "run_times": {"this_property": ["r²SCAN single point with electric field gradients (24 atoms, 528 k-points, spin-polarised): 4.0 min on 16 vCPUs (Intel Xeon).", "r²SCAN single point with electric field gradients on a coarser k-mesh as a check (24 atoms, 240 k-points, spin-polarised): 6.1 min on 16 vCPUs (Intel Xeon).", "r²SCAN single point (24 atoms, 240 k-points, spin-polarised): 2.6 min on 16 vCPUs (Intel Xeon).", "Together these used 3.4 vCPU-hours."]}}